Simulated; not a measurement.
{"material": "amorphous SiO₂/largely crystalline HfO₂ with an oxide layer of 75% Pb and 25% V", "family": "dipole layers between amorphous silica and largely crystalline hafnia", "design": {"dopant": "Pb", "codopant": "V", "share": 25}, "added_cations_1e14_per_cm2": {"Pb": 5.44, "V": 1.81}, "method": "Learned potentials made this structure. NEP89 quenched the two films, and PET-MAD relaxed them, and then, with every mass set to 25 u, melted the middle of the stack at 5000 K, held it at 3200 K for 4.5 ps, cooled it to 1400 K in 9 ps and then to 100 K, and relaxed it. r²SCAN at 500 eV (PAW, Γ point, dipole correction) then relaxed it for up to 12 steps, towards 0.12 eV/Å. Atoms tagged 0 stayed where the potentials put them, and those tagged 2 moved as one body. The undoped stacks' and crystalline oxides' values were calculated beforehand in the DFT code, with the same PAW files. A threshold shift is the vacuum step of a blank, which is the same stack with a layer of HfO₂, less this stack's.", "check_against_measurements": "This method missed its check: for six elements, differences between mean shifts were 0.32 V off, where 0.25 was allowed and predicting no change gives 0.44. That supports a large change's direction, and not its size. The other quantities are unchecked. No measured shift was compared for Pb. No measured shift was compared for V.", "limits": "There is no silicon channel, gate metal or fixed charge, and the layer was put at the interface by hand. The potentials have no explicit long-range electrostatics. PET-MAD's energies favour large dipoles more than r²SCAN's do, so it probably exaggerates differences between layers. The slab's free faces can set its gap. The melt's height is fixed by an assumed volume for each oxide, which the added thickness mostly repeats.", "note": "This is one small glass. Its step scatters from glass to glass by 0.6 to 1.2 V, depending on the layer, so only the mean of many is a prediction. A state's shares are as the DFT code divides it among the atoms, and another division would give other shares.", "zero_of_the_shifts": "The blank only adds HfO₂ to HfO₂, which should shift nothing, yet its vacuum step lies 0.26 ± 0.05 V from that of the stack with no layer, for an unknown cause. So the zero of these shifts is unsure by about that much, and those from the blank were mostly more negative than the measured ones.", "threshold_shift_of_all_cells_V": {"mean": -0.784, "standard_error": 0.07, "cells": 127, "mean_from_the_stack_with_no_layer": -0.523}, "r2SCAN": {"vacuum_step_hafnia_less_silica_eV": -1.403, "slab_gap_eV": 2.888, "highest_filled_state_shares": {"O": 0.73, "Si": 0.01, "Hf": 0.03, "Pb": 0.22, "V": 0.01}, "lowest_empty_state_shares": {"O": 0.28, "Si": 0.01, "Hf": 0.02, "Pb": 0.08, "V": 0.61}, "threshold_shift_V": 0.034, "largest_force_left_eV_per_angstrom": 0.088, "dopants": {"Pb": {"effective_coordination_number": 3.72, "oxygen_bond_angstrom": 2.39, "share_of_its_oxygens_on_Si": 0.3, "share_of_its_oxygens_on_Hf": 0.55}, "V": {"effective_coordination_number": 3.85, "oxygen_bond_angstrom": 1.706, "share_of_its_oxygens_on_Si": 0.12, "share_of_its_oxygens_on_Hf": 0.38}}, "Si_O_Si_bridges": 45, "oxygens_on_one_Si": 6, "O_O_bonds": 0}, "structure_from_the_learned_potentials": {"cell_angstrom": [10.5, 10.5, 30.0], "elements": "O O Si O O O O Si Si O O Si O O O Si O O Si Si Si O O Si O O O Si O O Si Si O O O O O Si Si O O O Si Si O O Si O O Si O O O O O O O O O Si O Si Si O O O O Si Si O O Si Hf O O O Hf Hf O O O Hf O Hf O Hf Hf O O Hf Hf O O O O Hf O O O O Hf Hf O Hf Hf O O O O O O O O O Hf Hf Hf Hf O O O O O Hf O O Hf O O O O Hf O O O Hf Hf O O O Hf O O O O O O Pb O O O V O Pb O V Pb O O Pb O Pb Pb", "tags": "1000101110101100011011011111001100111011010100010001010111100101000010001122121211112122222221222112121221121122111212221221111111121222112212211111111111111111111", "positions_angstrom": [[9.479, 1.711, 11.271], [0.514, 7.755, 8.176], [7.578, 5.099, 6.214], [5.448, 2.96, 7.568], [0.038, 8.146, 15.08], [6.96, 9.418, 5.997], [8.825, 7.874, 11.832], [7.711, 4.112, 12.786], [2.605, 0.564, 9.599], [1.35, 4.02, 5.63], [0.581, 0.213, 18.844], [0.034, 3.964, 6.614], [1.255, 1.479, 9.703], [2.382, 6.951, 14.358], [3.249, 5.728, 5.86], [6.077, 6.374, 8.468], [7.47, 6.648, 5.64], [10.082, 6.203, 10.151], [10.307, 0.878, 10.179], [3.808, 7.034, 6.624], [5.355, 2.855, 11.257], [6.606, 3.842, 11.639], [5.039, 7.69, 5.796], [9.128, 1.322, 12.827], [0.16, 9.958, 10.908], [7.72, 9.901, 10.471], [5.942, 1.385, 10.728], [5.487, 7.925, 10.803], [6.71, 7.757, 7.901], [0.316, 5.029, 7.806], [6.35, 0.06, 9.878], [1.007, 7.677, 13.885], [4.504, 6.445, 7.998], [2.979, 3.756, 7.701], [8.216, 2.619, 13.268], [2.745, 10.403, 11.118], [8.793, 5.141, 12.167], [4.164, 3.02, 8.525], [9.622, 6.458, 11.702], [8.241, 10.375, 12.92], [4.05, 3.232, 5.377], [2.118, 6.08, 9.347], [5.555, 2.891, 5.962], [7.852, 9.151, 11.898], [9.461, 0.794, 8.808], [3.743, 1.508, 8.934], [9.966, 0.881, 7.279], [5.277, 9.317, 9.973], [0.534, 10.145, 6.966], [2.902, 4.169, 6.11], [2.411, 9.718, 8.706], [6.217, 6.651, 10.062], [6.595, 4.036, 5.45], [4.482, 2.645, 12.593], [0.008, 2.388, 7.002], [1.465, 9.125, 13.161], [4.059, 7.322, 11.193], [2.537, 5.329, 11.797], [1.659, 7.882, 10.981], [0.559, 6.25, 8.817], [9.084, 4.483, 6.049], [1.536, 9.372, 11.544], [1.488, 8.949, 7.62], [4.621, 3.614, 9.978], [8.576, 0.774, 6.469], [6.12, 1.372, 5.787], [6.996, 5.216, 7.75], [7.029, 0.372, 6.723], [2.629, 6.57, 10.825], [2.605, 8.134, 6.734], [6.599, 0.377, 8.348], [6.583, 7.89, 6.277], [1.567, 1.987, 19.106], [3.26, 9.075, 20.781], [6.504, 5.519, 24.614], [1.585, 0.271, 22.808], [3.956, 3.772, 20.5], [2.696, 9.018, 23.09], [6.675, 5.503, 17.083], [9.362, 3.769, 22.61], [8.184, 1.952, 20.946], [4.516, 10.439, 17.155], [0.203, 2.052, 20.646], [9.392, 3.735, 20.427], [4.062, 2.021, 24.579], [1.838, 9.016, 18.86], [0.11, 0.267, 24.196], [4.115, 0.271, 22.614], [9.311, 2.02, 24.57], [2.699, 2.02, 23.099], [7.946, 5.518, 23.087], [9.309, 5.523, 24.566], [6.506, 9.014, 24.615], [2.82, 1.991, 20.984], [1.253, 2.019, 24.623], [5.361, 0.265, 24.2], [4.113, 3.768, 22.615], [0.328, 7.708, 18.412], [4.444, 0.246, 15.216], [6.832, 3.766, 22.808], [4.15, 7.097, 20.48], [5.36, 7.266, 24.193], [8.308, 7.252, 18.802], [5.36, 3.767, 24.2], [7.948, 2.018, 23.092], [8.12, 5.527, 20.908], [2.793, 3.605, 18.928], [1.583, 3.769, 22.809], [2.951, 5.512, 21.048], [2.774, 9.312, 17.125], [9.36, 7.267, 22.603], [6.832, 0.267, 22.805], [0.074, 5.469, 20.17], [5.972, 7.526, 19.803], [6.902, 1.801, 19.154], [0.108, 3.768, 24.198], [7.124, 9.008, 19.009], [2.696, 5.52, 23.093], [1.252, 5.521, 24.617], [9.364, 0.272, 22.608], [5.935, 10.391, 19.865], [4.11, 7.266, 22.609], [6.505, 2.015, 24.619], [4.22, 0.467, 20.575], [8.313, 0.26, 18.877], [1.382, 2.202, 16.82], [9.681, 0.201, 20.453], [10.403, 3.321, 18.575], [10.458, 4.675, 16.07], [8.296, 8.998, 20.878], [0.38, 8.962, 20.665], [0.107, 7.268, 24.19], [5.354, 2.291, 20.387], [1.579, 7.269, 22.798], [4.062, 9.016, 24.565], [7.946, 9.017, 23.085], [6.975, 5.662, 19.14], [5.614, 6.993, 15.024], [6.83, 7.268, 22.798], [1.254, 9.015, 24.615], [9.725, 7.327, 20.362], [9.312, 9.019, 24.56], [4.061, 5.521, 24.57], [7.761, 3.72, 19.061], [6.354, 8.429, 12.132], [10.429, 1.175, 13.718], [9.232, 2.099, 16.278], [1.611, 5.574, 18.303], [0.249, 6.622, 12.879], [5.996, 9.164, 17.385], [4.666, 4.466, 15.309], [10.408, 3.12, 16.806], [5.191, 5.203, 19.866], [5.558, 2.133, 14.574], [2.984, 7.267, 18.944], [6.025, 5.445, 15.444], [4.186, 8.573, 14.126], [5.717, 1.565, 17.586], [3.221, 0.594, 18.843], [2.462, 4.642, 13.813], [7.139, 4.776, 14.179], [9.44, 6.809, 16.494], [0.304, 0.185, 15.645]]}, "structure_after_r2SCAN": {"cell_angstrom": [10.5, 10.5, 30.0], "elements": "O O Si O O O O Si Si O O Si O O O Si O O Si Si Si O O Si O O O Si O O Si Si O O O O O Si Si O O O Si Si O O Si O O Si O O O O O O O O O Si O Si Si O O O O Si Si O O Si Hf O O O Hf Hf O O O Hf O Hf O Hf Hf O O Hf Hf O O O O Hf O O O O Hf Hf O Hf Hf O O O O O O O O O Hf Hf Hf Hf O O O O O Hf O O Hf O O O O Hf O O O Hf Hf O O O Hf O O O O O O Pb O O O V O Pb O V Pb O O Pb O Pb Pb", "tags": "1000101110101100011011011111001100111011010100010001010111100101000010001122121211112122222221222112121221121122111212221221111111121222112212211111111111111111111", "positions_angstrom": [[9.519, 1.681, 11.298], [0.514, 7.755, 8.176], [7.578, 5.099, 6.214], [5.448, 2.96, 7.568], [-0.182, 7.945, 14.948], [6.96, 9.418, 5.997], [8.833, 7.858, 11.818], [7.621, 4.076, 12.732], [2.608, 0.557, 9.613], [1.35, 4.02, 5.63], [-0.189, 0.211, 18.545], [0.034, 3.964, 6.614], [1.261, 1.473, 9.718], [2.284, 6.912, 14.296], [3.249, 5.728, 5.86], [6.077, 6.374, 8.468], [7.47, 6.648, 5.64], [10.042, 6.172, 10.108], [10.311, 0.865, 10.173], [3.808, 7.034, 6.624], [5.276, 2.822, 11.223], [6.499, 3.821, 11.618], [5.039, 7.69, 5.796], [9.099, 1.315, 12.842], [0.131, 9.91, 10.839], [7.719, 9.892, 10.458], [5.924, 1.373, 10.707], [5.5, 7.918, 10.787], [6.71, 7.757, 7.901], [0.316, 5.029, 7.806], [6.348, 0.053, 9.873], [0.886, 7.578, 13.823], [4.504, 6.445, 7.998], [2.979, 3.756, 7.701], [8.152, 2.606, 13.194], [2.705, 10.366, 11.129], [8.678, 5.128, 12.104], [4.164, 3.02, 8.525], [9.56, 6.408, 11.647], [8.232, 10.35, 12.911], [4.05, 3.232, 5.377], [2.114, 6.066, 9.333], [5.555, 2.891, 5.962], [7.854, 9.136, 11.879], [9.461, 0.794, 8.808], [3.743, 1.508, 8.934], [9.966, 0.881, 7.279], [5.275, 9.31, 9.965], [0.534, 10.145, 6.966], [2.902, 4.169, 6.11], [2.411, 9.718, 8.706], [6.231, 6.641, 10.058], [6.595, 4.036, 5.45], [4.328, 2.557, 12.482], [0.008, 2.388, 7.002], [1.31, 9.053, 13.123], [4.064, 7.328, 11.162], [2.627, 5.298, 11.761], [1.667, 7.847, 10.965], [0.559, 6.25, 8.817], [9.084, 4.483, 6.049], [1.482, 9.332, 11.52], [1.488, 8.949, 7.62], [4.596, 3.634, 9.955], [8.576, 0.774, 6.469], [6.12, 1.372, 5.787], [6.996, 5.216, 7.75], [7.029, 0.372, 6.723], [2.646, 6.547, 10.802], [2.605, 8.134, 6.734], [6.599, 0.377, 8.348], [6.583, 7.89, 6.277], [0.817, 1.986, 18.774], [2.49, 9.078, 20.457], [5.756, 5.518, 24.262], [0.837, 0.27, 22.456], [3.216, 3.782, 20.136], [1.948, 9.017, 22.738], [6.141, 5.432, 16.808], [8.614, 3.768, 22.258], [7.433, 1.91, 20.59], [3.712, 10.459, 16.829], [-0.558, 2.066, 20.311], [8.661, 3.743, 20.09], [3.314, 2.02, 24.226], [1.076, 9.018, 18.599], [-0.638, 0.266, 23.843], [3.367, 0.27, 22.262], [8.563, 2.019, 24.218], [1.951, 2.019, 22.747], [7.198, 5.517, 22.734], [8.561, 5.522, 24.214], [5.758, 9.013, 24.263], [2.08, 2.005, 20.642], [0.505, 2.018, 24.27], [4.613, 0.264, 23.847], [3.365, 3.767, 22.263], [-0.399, 7.685, 18.129], [3.838, 0.245, 14.912], [6.084, 3.765, 22.455], [3.405, 7.106, 20.116], [4.611, 7.265, 23.84], [7.561, 7.269, 18.449], [4.612, 3.766, 23.848], [7.2, 2.017, 22.74], [7.374, 5.543, 20.577], [2.064, 3.579, 18.561], [0.834, 3.768, 22.457], [2.2, 5.527, 20.669], [1.804, 9.504, 16.744], [8.612, 7.266, 22.251], [6.084, 0.266, 22.453], [-0.673, 5.479, 19.876], [5.256, 7.523, 19.531], [6.174, 1.801, 18.804], [-0.641, 3.768, 23.846], [6.349, 9.0, 18.659], [1.948, 5.519, 22.74], [0.504, 5.52, 24.264], [8.616, 0.271, 22.255], [5.212, 10.4, 19.552], [3.362, 7.265, 22.256], [5.757, 2.014, 24.266], [3.493, 0.484, 20.242], [7.556, 0.237, 18.498], [0.57, 2.081, 16.58], [8.9, 0.21, 20.11], [9.69, 3.392, 18.256], [9.821, 4.73, 15.831], [7.543, 9.004, 20.524], [-0.365, 8.967, 20.346], [-0.641, 7.267, 23.838], [4.604, 2.3, 20.008], [0.831, 7.268, 22.446], [3.314, 9.015, 24.213], [7.198, 9.016, 22.732], [6.249, 5.673, 18.852], [5.314, 6.873, 14.674], [6.082, 7.267, 22.445], [0.506, 9.014, 24.263], [8.968, 7.331, 20.021], [8.563, 9.018, 24.208], [3.312, 5.52, 24.218], [7.019, 3.713, 18.774], [6.363, 8.414, 12.113], [10.326, 1.194, 13.828], [8.32, 2.305, 16.116], [0.901, 5.58, 17.996], [0.232, 6.486, 12.778], [5.11, 9.102, 17.089], [4.375, 4.299, 14.917], [9.658, 3.133, 16.5], [4.409, 5.222, 19.433], [5.289, 1.948, 14.472], [2.322, 7.364, 18.526], [5.684, 5.343, 15.146], [3.954, 8.534, 13.838], [4.969, 1.54, 17.234], [2.472, 0.585, 18.535], [2.257, 4.529, 13.698], [7.002, 4.744, 14.099], [8.792, 6.808, 16.083], [-0.265, -0.055, 15.699]]}, "run_times": ["melt and quench of 2 cells with the learned potential PET-MAD, 64 runs (163 atoms): 3,244 to 5,828 s each on 4 vCPUs (AMD EPYC, Intel Xeon).", "r²SCAN relaxation, 127 runs (163 atoms): 108 to 819 s each on 16 vCPUs (AMD EPYC, Intel Xeon).", "HSE06 single point, 4 runs (163 atoms): 756 to 891 s each on 16 vCPUs (AMD EPYC)."]}